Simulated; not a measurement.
{"formula": "C5H9Cl5MoNO2", "space_group": "P2_1", "property": "band gap and magnetic moments under pressure", "method": {"name": "r²SCAN+rVV10, from cells of slightly less and more volume with the shape and atoms relaxed, at 0 K", "program": "dft", "known_error": "In our tests of r²SCAN on nine mostly stiff crystals without moments, the gap's dE/d ln V was on average 1.0 eV from the measured one and its dE/dP 7 meV per GPa, though a soft crystal's error per GPa can be many times that, and those tests say nothing of a magnet's slopes."}, "notes": ["Its molecules, chains or layers are only weakly bound to one another, so the modulus, and any slope per GPa, is rough.", "The remaining notes are on the crystal's structure and ground state.", "Without a U, the gap in r²SCAN+rVV10 of a compound with moments on an open d shell can be several times too narrow.", "r²SCAN+rVV10 can choose the wrong magnetic order, or give one to a crystal that really has none."], "caution": "Some of these results are doubtful; see the notes after them.", "structure": {"cell": {"a": 7.994, "b": 6.532, "c": 11.443, "beta": 96.25}, "sites": [["N", "2a", 0.1427, 0.0051, 0.2106], ["H", "2a", 0.0391, 0.8751, 0.6475], ["H", "2a", 0.049, 0.298, 0.1606], ["H", "2a", 0.0664, 0.6129, 0.6161], ["H", "2a", 0.0853, 0.8644, 0.1987], ["H", "2a", 0.1085, 0.6071, 0.8304], ["H", "2a", 0.2146, 0.0245, 0.142], ["H", "2a", 0.2176, 0.1918, 0.4831], ["H", "2a", 0.2667, 0.3353, 0.3604], ["H", "2a", 0.3849, 0.0113, 0.3103], ["Mo", "2a", 0.3825, 0.0802, 0.8563], ["C", "2a", 0.009, 0.1696, 0.2114], ["C", "2a", 0.01, 0.222, 0.3407], ["C", "2a", 0.1955, 0.2045, 0.3878], ["C", "2a", 0.2162, 0.8246, 0.3968], ["C", "2a", 0.2529, 0.011, 0.3262], ["O", "2a", 0.0949, 0.7187, 0.3805], ["O", "2a", 0.3223, 0.8577, 0.7979], ["Cl", "2a", 0.1294, 0.1899, 0.9296], ["Cl", "2a", 0.3239, 0.3108, 0.7009], ["Cl", "2a", 0.3311, 0.5714, 0.1784], ["Cl", "2a", 0.3705, 0.7875, 0.5178], ["Cl", "2a", 0.478, 1.0057, 0.0559]], "relaxed_in": "r²SCAN+rVV10", "starting_structure": "a measured one from the Crystallography Open Database"}, "values": {"gap_slope_with_pressure_meV_per_GPa": -17.8, "gap_slope_with_log_volume_eV": 0.23, "least_direct_gap_slope_with_log_volume_eV": 0.69, "log_moment_slope_with_log_volume": 0.0, "hydrostatic_bulk_modulus_GPa": 13.2}, "ground_state": {"method": "r²SCAN+rVV10", "program": "dft", "energy_above_hull_meV_per_atom": 144, "band_gap_eV": 1.8, "magnetic_order": "ferromagnetic", "kind_of_order_is_decided_in_this_method": false}, "notes_on_the_results": {"notes": ["With 2% less and more volume (steps of 0.02 in ln V), and the shape and atoms relaxed, in the same magnetic order, the pressure changes by +0.29 and −0.24 GPa, which is a bulk modulus of 13.2 GPa. Each 1% of volume changes a by 0.25%, b by 0.52% and c by 0.24%, and the angles too.", "The r²SCAN+rVV10 gap changes by −5 meV when squeezed and by +5 meV when stretched, so dE/d ln V is 0.23 eV and dE/dP is −17.8 meV per GPa.", "The least direct gap changes by −14 meV when squeezed and by +14 meV when stretched, so its dE/d ln V is 0.69 eV and its dE/dP is −52.2 meV per GPa.", "The integral of the spin density's size, which is 0.05 μB per atom, changes by 0.00% when squeezed and by 0.00% when stretched, so d ln m/d ln V is 0.00. The net moment doesn't change.", "A slope of under 1 eV in the volume is within the method's error, so even its sign is unsure.", "The remaining notes are on the crystal's structure and ground state.", "The magnetic order is undecided, since the lowest states are too close to rank with confidence."]}, "run_times": {"this_property": ["r²SCAN+rVV10 relaxation in a fixed cell, 9 runs (46 atoms, 72 k-points, spin-polarised): from 62 s (1 step) to 4.5 min (9 steps) on 16 vCPUs (AMD EPYC), summing to 24 min.", "r²SCAN+rVV10 single point with band energies, 3 runs (46 atoms, 72 k-points, spin-polarised): from 72 s (bands at 42 k-points) to 79 s (bands at 43 k-points) on 16 vCPUs (AMD EPYC), summing to 3.8 min.", "Together these used 7.3 vCPU-hours."]}}